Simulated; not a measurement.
{"property": "binding of a point defect to a dislocation", "host": "CdTe", "host_structure": "zinc-blende", "dislocation": "30° Shockley partial", "burgers_vector": "1/6⟨112⟩, 2.68 Å long", "line": "⟨110⟩", "glide_plane": "{111}", "core": "Te core", "form": "another bonding, which relaxed from the start 'glide set, with its core atoms paired along the line'", "defect": "interstitial H", "series": ["Interstitials at the 30° Shockley partial (Te core) in CdTe, by defect", "Interstitial H at the dislocations of CdTe, by dislocation"], "definition": "The defect's energy in the perfect crystal less that at its best place found at the core, each over the same cell without it, so that a positive value means attraction. The defect is defined by the atoms added and removed, and may take any shape. The main value has the Fermi level 57% of the way up each method's own gap, which is about as near to the middle as the clean cores stay neutral in HSE06, and on each side the charge that HSE06 makes stable there, among those found. The cores' own bands keep their filling.", "cell": "A periodic cell of 576 atoms, 18.5 Å long along the line, has two straight dislocations of opposite sign, joined by a ribbon of intrinsic stacking fault. Each lies 22 Å from the nearest other, and the cell was strained to cancel its mean stress, except along the line. The two cores are chemically unlike, and can carry opposite charges, which shifts each one's electrostatic potential. One dislocation takes the defect.", "method": "Plane-wave PAW DFT in our DFT code, at 0 K, with no vibrations or spin–orbit coupling. Every run has a cutoff of 330 eV (the middle of its fade, and below the program's default for many elements), with our DFT code's larger frozen core for Cd and Te, and Gaussian smearing of 0.01 eV. r²SCAN relaxed the structures, at its own lattice. The values in HSE06 and a dielectric-dependent r²SCAN hybrid (13.3% exact exchange, which is 1/ε∞ in r²SCAN) are single points on those. Each supercell's energy follows our DFT code's search for lower electronic states, magnetic ones included. The reference is a perfect supercell of 576 atoms with the same length along the line. Forces are under 0.02 eV/Å, at the k-point (¼, ¼, ¼). Charged cells have Kumagai and Oba's correction, with r²SCAN's static permittivity (a mean of 10.7), and the two cells are aligned by the potential at the atoms farthest from the cores. A charge counts only where our own test finds its carriers bound to the defect, and not spread through the cell or along a core. A carrier that only a hybrid's own relaxation would trap is missed.", "search": "At the core the learned potential PET-MAD made 96 relaxations, from unlike hollows and other places and from random leaps. At each charge of the main search another learned potential relaxed 76 starts. DFT relaxed 24 structures: the lowest of those, and at other charges its own lowest and some with a bond opened, and some for their likeness to the crystal's best. The perfect crystal was searched likewise, with 14 in DFT.", "known_errors": "This kind of calculation missed its small check against measurements. In Si, r²SCAN binds neutral O 44% and neutral B 90% more strongly than measured, and neutral Au 53% more weakly, though measurements average over sites. A weaker check of sites, mostly against images of nitride alloys, passed with 9 of 10: in eight cases in GaN, AlN and diamond (four from one experiment) r²SCAN puts the solute on the observed side of the core, as its size alone would, and in GaN it picks the dislocation that gathers more Al, but not the one that gathers more Mg. Binding energies in other hosts, and the charge levels, are unchecked. In 15 repeats, a cell with 1.8 times the atoms changed r²SCAN's binding by 0.025 eV (3%) on average, and by up to 0.08 eV (20%) for a charged dopant in GaAs. In 5, a longer line changed it by 0.016 eV (1%) on average. In 29 random cases, two searches from different seeds, one twice as wide and neither with exchanges of atoms, gave main values within 0.05 eV in 25. For a vacancy and an interstitial in SiC they differed by 0.6 and 0.7 eV (19 and 66%). In 6 cases the energy at some charge differed by over 0.1 eV, so the other charges and the levels are less sure. On 67 bindings in 14 semiconductors, r²SCAN in VASP differed by 0.024 eV (2%) on average, and at most by 0.18 eV (43%), for Cu in InP. That leaves out five in which VASP ended in another spin state, and those in which it gave no value. In 58 tests of r²SCAN, PBEsol and RPBE on small cells, these settings gave forces within 0.5% of those at 600 eV with the default cores.", "doubts": ["A charged defect's binding here includes the electrostatic potential of a charged line, which depends on the distance to the other core, and in a real crystal on its screening."], "charge": {"at_the_core": 1, "in_the_perfect_crystal": 1}, "binding_energy_eV": {"r²SCAN": 1.18, "HSE06": 1.23, "dielectric-dependent r²SCAN hybrid": 1.25}, "agreement": "All find attraction. They span 0.07 eV, or 6% of their mean size.", "by_charge": {"+3": {"r²SCAN at the core": "1 Te at 1.66 Å, 0.0 μB, but not stable while the clean core is neutral, so the core itself may hold these carriers", "r²SCAN in the perfect crystal": "leaves holes in a band"}, "+2": {"r²SCAN at the core": "1 Te at 1.67 Å, 1.0 μB, but not stable while the clean core is neutral, so the core itself may hold these carriers", "r²SCAN in the perfect crystal": "not calculated"}, "+1": {"r²SCAN at the core": "1 Te at 1.67 Å, 0.0 μB", "r²SCAN in the perfect crystal": "1 Te at 1.67 Å, 0.0 μB", "binding_eV": {"r²SCAN": 1.18, "HSE06": 1.23}}, "0": {"r²SCAN at the core": "1 Cd at 1.93 Å, 1.0 μB, but not stable while the clean core is neutral, so the core itself may hold these carriers", "r²SCAN in the perfect crystal": "1 Cd at 1.95 Å, 1.0 μB, and metastable, as freeing carriers to a band gains 0.38 eV"}, "−1": {"r²SCAN at the core": "2 Cd at 1.93 Å, 0.0 μB, but not stable while the clean core is neutral, so the core itself may hold these carriers", "r²SCAN in the perfect crystal": "2 Cd at 1.95–1.96 Å, 0.0 μB"}, "−3": {"r²SCAN at the core": "not calculated", "r²SCAN in the perfect crystal": "leaves electrons in a band"}}, "charge_levels": {"about": "Transitions between the charges that count, in eV above the perfect crystal's valence edge, so with no shallow, hydrogen-like ones. HSE06 has only the charges that r²SCAN makes stable, or nearly so, in or near its gap, at the core or in the crystal. The core's are given only within the window in which the clean core stays neutral, as judged by the clean array's bands and by opening or forming a bond to trap two carriers, with like trials of one. Here it's narrowed by a deeper trap, which separate runs found by relaxing a guest's charged form without the guest.", "r²SCAN": {"crystal's_gap": 1.17, "in_the_perfect_crystal": {"+1/−1": 1.01}, "window": [0.55, 1.12], "at_the_core": "none found", "binding_eV_with_the_Fermi_level_at_the_window's_ends": [1.18, 0.97]}, "HSE06": {"crystal's_gap": 1.52, "in_the_perfect_crystal": {"+1/−1": 1.34}, "window": [0.86, 1.46], "at_the_core": "none found", "binding_eV_with_the_Fermi_level_at_the_window's_ends": [1.23, 0.99]}}, "by_place": {"about": "r²SCAN's binding at each unlike place that it relaxed, with the charge +1 there and in the perfect crystal.", "columns": ["x from the core's middle (Å)", "y", "the clean site's volume (% over the crystal's)", "nearest atoms", "binding (eV)"], "rows": [[1.5, -0.5, -1.8, "1 Te at 1.67 Å", 1.18], [-1.9, -0.5, -1.7, "1 Te at 1.67 Å", 1.16], [-2.1, -0.5, -0.7, "1 Te at 1.72 Å", 1.14], [-2.3, -0.5, -0.4, "1 Te at 1.75 Å", 1.07], [3.2, -5.4, -1.1, "1 Te at 1.68 Å", 0.23]]}, "structures_in_r²SCAN": {"about": "Of the main states. Atoms are given in Å from the guest, with z along the line, and at the core y normal to {111}. The crystal's nearest neighbours are 2.84 Å apart. An interstitial's clean site is the six nearest atoms of the clean cell. A Löwdin charge depends on its basis, and suits only a comparison of the two places.", "clean_core": {"period_ang": 9.27, "in_9.27_ang_of_line": {"rings_of_3_4_5_or_7_atoms": {"4": 1}, "atoms_without_their_four_usual_neighbours": {"Te bonded to 3 Cd": 2}}, "shortest_and_longest_bonds_ang": {"Cd–Te": [2.76, 2.94]}, "least_and_greatest_bond_angle_deg": [84, 134]}, "at_the_core": {"ang_from_the_core's_middle": 1.6, "side": "level with its middle", "clean_site's_Voronoi_volume_percent_over_the_crystal's": -1.8, "electron's_potential_energy_at_the_clean_site_over_the_far_atoms'_eV": 0.46, "nearest_atoms": "1 Te at 1.67 Å", "host_atoms_that_moved_over_0.3_bonds": 1, "Lowdin_charge_e": 0.0, "moment_added_to_the_cell_muB": 0.0, "charge_correction_eV": 0.06, "atoms": ["H 0.00 0.00 0.00", "Te 0.29 -0.01 1.65", "Cd -2.02 1.12 -2.24", "Cd 2.92 1.14 1.32", "Cd 0.34 -2.88 1.81", "Te -3.49 0.18 -0.01", "Cd -2.34 1.07 2.47", "Te 0.17 0.05 -3.57", "Cd 0.31 -2.62 -2.88", "Te 1.64 -3.65 -0.60", "Te 4.13 0.15 -1.03", "Cd 2.71 1.10 -3.32", "Cd -3.62 -2.66 -0.22", "Te -1.73 3.94 -1.80", "Te 2.44 3.90 0.84", "Te -2.36 -3.65 2.10", "Te -2.33 -3.64 -2.55", "Te -1.72 3.87 2.82"]}, "in_the_perfect_crystal": {"nearest_atoms": "1 Te at 1.67 Å", "host_atoms_that_moved_over_0.3_bonds": 0, "Lowdin_charge_e": -0.06, "moment_added_to_the_cell_muB": 0.0, "charge_correction_eV": 0.06, "atoms": ["H 0.00 0.00 0.00", "Te 0.01 1.67 -0.01", "Cd 0.01 -2.35 -0.02", "Cd -1.43 2.28 2.47", "Cd -1.43 2.28 -2.50", "Cd 2.89 2.27 -0.02", "Te -2.75 -2.58 -0.02", "Te 1.39 -2.58 2.37", "Te 1.39 -2.58 -2.40", "Te 0.02 1.24 4.64", "Te -4.03 1.24 2.30", "Te -4.03 1.24 -2.34", "Te 4.04 1.23 2.32", "Te 0.02 1.23 -4.67", "Te 4.04 1.23 -2.36", "Cd -0.03 -1.60 4.66", "Cd -4.02 -1.60 2.36", "Cd 4.09 -1.60 2.29", "Cd -4.03 -1.60 -2.39", "Cd -0.03 -1.61 -4.69", "Cd 4.09 -1.60 -2.32"]}}, "run_times": ["r²SCAN relaxation of the host alone in the dipole's cell, with a search for lower electronic states, in our DFT code (576 atoms): 81 s on one H200.", "a search of a defect's sites and shapes, with the learned potential PET-MAD, 2 runs (576 atoms): 201 to 521 s each on 16 vCPUs (AMD EPYC, Intel Xeon).", "r²SCAN relaxation of the defect in the dipole's cell, with a search for lower electronic states, in our DFT code, 24 runs (577 atoms): 73 to 463 s each on one H100.", "relaxations with a learned potential, and not DFT, 10 runs (577 atoms): 17 to 35 s each on one shared H100.", "r²SCAN relaxation of the host after the guest has left, in the dipole's cell, with a search for lower electronic states, in our DFT code, 8 runs (576 atoms): 77 to 116 s each on one H100.", "HSE06 single point of the defect in the dipole's cell, with a search for lower electronic states, in our DFT code, 4 runs (577 atoms): 162 to 184 s each on one H100.", "HSE06 single point of the host alone in the dipole's cell, with a search for lower electronic states, in our DFT code (576 atoms): 143 s on one H200.", "r²SCAN relaxation of carriers that the clean core traps, in the dipole's cell, with a search for lower electronic states, in our DFT code, 7 runs (576 atoms): 87 to 180 s each on one H100.", "HSE06 single point of carriers that the clean core traps, in the dipole's cell, with a search for lower electronic states, in our DFT code, 3 runs (576 atoms): 159 to 165 s each on one H100.", "dielectric-dependent r²SCAN hybrid single point of the defect in the dipole's cell, with a search for lower electronic states, in our DFT code (577 atoms): 254 s on one H100.", "dielectric-dependent r²SCAN hybrid single point of the host alone in the dipole's cell, with a search for lower electronic states, in our DFT code (576 atoms): 204 s on one H200.", "r²SCAN relaxation of the host alone in the perfect supercell, with a search for lower electronic states, in our DFT code (576 atoms): 61 s on one H100.", "r²SCAN relaxation of the defect in the perfect supercell, with a search for lower electronic states, in our DFT code, 14 runs (577 atoms): 69 to 176 s each on one H100.", "HSE06 single point of the defect in the perfect supercell, with a search for lower electronic states, in our DFT code, 2 runs (577 atoms): 178 to 185 s each on one H100.", "HSE06 single point of the host alone in the perfect supercell, with a search for lower electronic states, in our DFT code (576 atoms): 135 s on one H200.", "dielectric-dependent r²SCAN hybrid single point of the defect in the perfect supercell, with a search for lower electronic states, in our DFT code (577 atoms): 253 s on one H100.", "dielectric-dependent r²SCAN hybrid single point of the host alone in the perfect supercell, with a search for lower electronic states, in our DFT code (576 atoms): 201 s on one H200."]}